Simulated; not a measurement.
{"formula": "BaCu3Pd4O12", "space_group": "Im-3", "property": "relaxed structure and formation energy", "method": {"name": "r²SCAN+U (U = 3 eV on Cu)", "program": "dft", "known_error": "On oxides, oxysalts and halides of mono- and divalent Cu in our tests, each left out of the fit of its elements' energies, it missed measured formation enthalpies by 0.02 eV per atom on average. Its competing phases and elements may have used any of our builds. Put on one zero, their energies agreed within 0.13 meV per atom in nine of ten, but about one magnetic run in fifty ended in another state."}, "notes": ["A learned potential took the relaxation's first steps, and DFT finished it. No distortion of lower symmetry was looked for, except any that an order of spins or orbitals brings, so the crystal may be unstable against one.", "The hull is built from a list of measured and predicted phases of these elements, in the same method. Most of those were relaxed by a learned potential and then loosely by DFT, which in a few left the potential's cell as it was.", "The energies of the metals with a U, and of O₂, F₂ and Cl₂, each have a shift that is fitted to measured formation enthalpies.", "The states at the Fermi level are averaged over about 0.1 eV.", "The formation energy is relative to bcc Ba, Cu's fitted energy, fcc Pd (ferromagnetic in r²SCAN, unlike the real metal; the moments lower that metal by about 10 meV per Pd atom) and O₂'s fitted energy.", "Our list of phases has no other structure of this formula, so none was compared.", "r²SCAN+U can choose the wrong magnetic order, or give one to a crystal that really has none."], "caution": "Some of these results are doubtful; see the notes after them.", "structure": {"cell": {"a": 7.545}, "sites": [["Ba", "2a", 0, 0, 0], ["Cu", "6b", 0, 0.5, 0.5], ["Pd", "8c", 0.25, 0.25, 0.25], ["O", "24g", 0, 0.1796, 0.3176]], "relaxed_in": "r²SCAN+U (U = 3 eV on Cu)", "before_relaxation": {"source": "a calculated one from the Alexandria database", "space_group": "Im-3", "cell": {"a": 7.663}, "sites": [["Ba", "2a", 0, 0, 0], ["Cu", "6b", 0, 0.5, 0.5], ["Pd", "8c", 0.25, 0.25, 0.25], ["O", "24g", 0, 0.1722, 0.3224]]}}, "values": {"formation_energy_eV_per_atom": -0.886, "energy_above_hull_meV_per_atom": 52, "band_gap_eV": 0.0, "states_at_fermi_level_per_eV_per_atom": 0.18, "unenhanced_sommerfeld_coefficient_mJ_per_K2_per_mol_of_atoms": 0.43, "density_g_per_cm3": 7.31, "volume_Å3_per_atom": 10.74, "magnetic_order": "ferromagnetic", "kind_of_order_is_decided_in_this_method": false, "net_moment_μB_per_formula_unit": 2.98, "dimensions_of_bonding": 3, "is_polar": false, "nearest_neighbours_Å": {"Cu–O": 1.93, "Pd–O": 2.02, "Ba–O": 2.75}, "neighbours": {"Ba": "12 O at 2.75 Å [BaO₁₂ icosahedron]", "Cu": "8 O (4 at 1.93 and 4 at 2.78 Å) [CuO₄ square]", "Pd": "6 O at 2.02 Å [PdO₆ octahedron, angles 87 to 93°]", "O": "2 Cu at 1.93 and 2.78 Å, 2 Pd at 2.02 Å and 1 Ba at 2.75 Å"}, "shortest_distances_of_other_pairs_Å": {"Ba–Pd": 3.27, "Cu–Pd": 3.27, "Ba–Cu": 3.77, "Cu–Cu": 3.77, "Pd–Pd": 3.77}, "lowest_mixture_of_other_formulas": [{"formula": "BaPd8O16", "space_group": "P2/c", "share_of_atoms": 0.536, "formation_energy_eV_per_atom": -0.828, "structure_is_by_analogy": true}, {"formula": "CuO", "space_group": "C2/c", "share_of_atoms": 0.3, "formation_energy_eV_per_atom": -0.813, "structure_is_from": "the Materials Project"}, {"formula": "BaPdO3", "space_group": "P6_3cm", "share_of_atoms": 0.143, "formation_energy_eV_per_atom": -1.752, "structure_is_by_analogy": true}, {"formula": "O2", "share_of_atoms": 0.021}], "energy_above_that_mixture_meV_per_atom": 52}, "notes_on_the_results": {"notes": ["Through its 12 O, Ba shares faces with 8 Pd, edges with 6 Cu, and corners with 12 Cu. Through its 8 O, Cu shares edges with 2 Ba, 4 Cu and 8 Pd, and corners with 4 Ba. Through its 6 O, Pd shares faces with 2 Ba, edges with 6 Cu, and corners with 6 Pd (Pd–O–Pd 137°).", "The magnetic order is undecided, since the lowest states are too close to rank with confidence.", "Occupations of the d shells' natural orbitals, out of 1 for each spin, with U = 3 eV on Cu: Cu, majority 1.00, 0.99 × 2, 0.98, 0.96 and minority 1.00, 0.99 × 2, 0.98, 0.38.", "The electrons with a U may settle in several states, and this is the lowest that a search found in this cell.", "The crystal comes out as a metal with its U, which suits insulators: a U favours moments, and an order of charges or orbitals that would open a gap can be missed."]}, "run_times": {"relaxation_and_ground_state": ["The learned potential PET-MAD, first guess at the structure, which DFT may not use (20 atoms): 12 s on 4 vCPUs (AMD EPYC).", "r²SCAN+U single point, 9 runs (20 atoms): from 11 s (3×3×3 k-mesh, spin-polarised, light settings) to 31 s (8×8×8 k-mesh) on 4 vCPUs (Intel Xeon), summing to 3.0 min.", "r²SCAN+U single point, 8 runs (spin-polarised): from 17 s (20 atoms, 8×8×8 k-mesh) to 2.7 min (40 atoms, 256 k-points) on 16 vCPUs (Intel Xeon), summing to 6.8 min.", "r²SCAN+U search for the lowest filling of the orbitals, 2 runs (20 atoms, 3×3×3 k-mesh, spin-polarised, light settings): 21 s to 2.2 min each on 4 vCPUs (Intel Xeon).", "r²SCAN+U relaxation, 2 runs (20 atoms, 6×6×6 k-mesh): 16 s (6 steps) and 23 s (spin-polarised, 7 steps) on 16 vCPUs (Intel Xeon).", "r²SCAN+U single point with band energies (20 atoms, 8×8×8 k-mesh, bands at 57 k-points, spin-polarised): 41 s on 16 vCPUs (Intel Xeon).", "Together these used 2.6 vCPU-hours."]}}